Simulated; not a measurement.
{"material": "Co₂Si on InGaAs₂(001)", "family": "semiconductors under one contact", "design": {"semiconductor": "InGaAs2", "face": "(001)", "contact": "Co2Si"}, "name": "Co₂Si on InGaAs₂(001)", "semiconductor": "InGaAs2", "semiconductor_face": "(001)", "contact": "Co2Si", "contact_structure": "Co₂Si type", "contact_space_group": "Pnma", "spin": "collinear, started from parallel moments", "terminating_element": null, "segregated_element": null, "method": "Periodic cells of alternating semiconductor and contact, each with two interfaces and its own orientation of the contact, which takes the strain. The learned potential PET-MAD chose each cell's endings and arrangement. Our DFT code then relaxed all but the semiconductor's middle in r²SCAN (PAW, 480 eV). A barrier joins r²SCAN's Fermi level to the bulk's HSE06 band edges through the electrostatic potential in that middle, with spin–orbit coupling in the valence edge. It and the interface energy are means of the cell's two interfaces. The interface energy is against the bulk semiconductor and the strained contact, whose strain energy is r²SCAN's, at the chemical potentials given, which are in the middle of any range that is left free, and against the pure element for any added atoms. What any stress in that crystal adds to their difference is taken out. The comparison with measurements doesn't test that strain energy. The interface energy with no reservoir has each cell at the potentials that favour it least, of those that the two crystals allow with the difference between the two mixed elements held as given. A relaxation has settled once its forces are under 0.12 eV/Å and the next step promises under 0.03 eV, or once they are under 0.35 eV/Å and two steps have gained under 0.03 eV.", "check_against_measurements": {"summary": "The calculated electron barriers were compared with 84 published values, for cleanly laid metals and a few silicides on 16 semiconductors, and their difference between two semiconductors under one contact was 0.42 eV off (root mean square), or 0.38 eV without two partly finished cases. Diamond, SiC, GaN and ZnO were then set aside, as their barriers had been 0.6 to 1.2 eV off in separate checks of changing the contact, and on the other eleven it was 0.30 eV off, against 0.58 eV for predicting none, with barriers that were 0.16 eV too low on average, and nearly 0.4 eV on ZnS, ZnTe and CdTe. The difference between two contacts on one III–V crystal was worse than predicting none, and so was that between two nitrides or other such compounds on Si or Ge. On Ge, counting a later comparison, six of the seven contacts that were calculated under 0.35 eV measure 0.49 to 0.60. The ordered alloys, InAs, GaSb, AlSb, AlP, BP, BAs, BeTe, CdSe, the polar faces of CdS, compound contacts on any of these but Si and Ge, hole barriers, interface energies and the effect of changing the face are unchecked.", "properties": {"electron barrier": {"bar": "missed, with an error in a change of 0.42 eV, against a bar of 0.40 and 1.50 for predicting no change, once two partly finished cases are counted", "least_change_taken_as_resolved": "0.45 eV"}}, "failed": {"a barrier's change between two contacts on one III–V crystal": "an error in a change of 0.22 eV, against a bar of 0.40 and 0.17 for predicting no change", "a barrier's change between two nitrides or other such compounds on Si or Ge": "an error in a change of 0.36 eV, against a bar of 0.40 and 0.26 for predicting no change"}}, "notes": ["arsenic's chemical potential is against its layers as r²SCAN relaxed them, which lie much further apart than in grey arsenic", "every interface is clean and at 0 K; the search lets the outer 3 to 4 Å of each crystal mix, which for a reactive metal can take up most or all of the contact, as that may be only 11 Å thick", "the search is short and can miss the lowest arrangement, and the barriers have no image lowering or band bending", "the k-mesh is shifted to leave out the zone's centre, so states at a band's very edge aren't sampled; a negative barrier means that the Fermi level lies in the band, and its size is rough", "VASP supplied the band edges' small steps from the k-mesh to the true extrema, and the spin–orbit shift", "the two mixed elements' chemical potentials differ as the energies of formation of InAs and GaAs do, or as nearly as the contact allows", "InGaAs₂ is an ordered crystal, which stands for the alloy with equal parts"], "caution": "Some of these results are doubtful; see the notes after them.", "electron_barrier_eV": 0.01, "hole_barrier_eV": 0.51, "hse06_band_gap_eV": 0.52, "interface_energy_J_per_m2": 1.49, "interface_energy_with_no_reservoir_J_per_m2": 1.64, "values_are": "means over the cells", "cells_without_a_result": 0, "barrier_standard_error_eV": 0.08, "barrier_standard_error_is": "from the 0.14 eV by which such a contact's cells usually scatter", "chemical_potentials_against_the_elements_eV": {"In": -0.36, "Ga": -0.49, "As": -0.36, "Co": -0.25, "Si": -0.5}, "cells": [{"contact_face": "(010)", "contact_strains_percent": [4.4, -2.2], "area_angstrom2": 103.5, "formula": "As51Co108Ga23In24Si54", "electron_barrier_eV": 0.04, "hole_barrier_eV": 0.48, "interface_energy_J_per_m2": 1.56, "rough_electron_barriers_at_the_semiconductors_upper_and_lower_faces_from_the_field_in_its_middle_eV": [0.15, -0.08], "k_mesh": [4, 2, 1], "largest_force_eV_per_angstrom": 0.043, "relaxation_settled": true, "thickest_mixed_layer_angstrom": 0.0, "contact_atoms": 162, "contact_atoms_over_3.6_angstrom_from_the_semiconductors": 121, "structure_from_the_learned_potential": {"lattice_angstrom": [[8.308, 0.0, 0.0], [0.0, 12.462, 0.0], [2.568, 0.195, 40.731]], "species": ["Co", "Co", "Co", "Co", "Co", "Co", "Co", "Co", "Co", "Si", "Si", "Si", "Co", "Co", "Si", "Si", "Co", "Si", "Si", "Si", "Co", "Si", "Co", "Si", "Si", "Co", "Si", "Co", "Co", "Co", "Co", "Co", "Co", "Co", "Co", "Co", "As", "As", "As", "As", "As", "As", "In", "In", "In", "In", "In", "In", "As", "As", "As", "As", "As", "As", "Ga", "Ga", "Ga", "Ga", "Ga", "Ga", "As", "As", "As", "As", "As", "As", "In", "In", "In", "In", "In", "In", "As", "As", "As", "As", "As", "As", "Ga", "Ga", "Ga", "Ga", "Ga", "Ga", "As", "As", "As", "As", "As", "As", "In", "In", "In", "In", "In", "In", "As", "As", "As", "As", "As", "As", "Ga", "Ga", "Ga", "Ga", "Ga", "Ga", "As", "As", "As", "As", "As", "As", "In", "In", "In", "In", "In", "In", "As", "As", "As", "As", "As", "As", "Ga", "Ga", "Ga", "Ga", "Ga", "As", "As", "As", "Co", "Co", "Co", "Si", "Si", "Co", "Co", "Co", "Co", "Co", "Si", "Co", "Co", "Si", "Si", "Co", "Co", "Si", "Si", "Si", "Co", "Co", "Si", "Si", "Co", "Si", "Si", "Co", "Co", "Co", "Co", "Co", "Co", "Co", "Co", "Co", "Co", "Co", "Co", "Si", "Si", "Si", "Co", "Co", "Co", "Si", "Si", "Si", "Co", "Co", "Co", "Co", "Co", "Co", "Co", "Co", "Co", "Co", "Co", "Co", "Si", "Si", "Si", "Co", "Co", "Co", "Co", "Co", "Co", "Si", "Si", "Si", "Co", "Co", "Co", "Si", "Si", "Si", "Co", "Co", "Co", "Si", "Si", "Si", "Co", "Co", "Co", "Co", "Co", "Co", "Co", "Co", "Co", "Co", "Co", "Co", "Si", "Si", "Si", "Co", "Co", "Co", "Co", "Co", "Co", "Si", "Si", "Si", "Co", "Co", "Co", "Si", "Si", "Si", "Co", "Co", "Co", "Si", "Si", "Si", "Co", "Co", "Co", "Co", "Co", "Co"], "cartesian_positions_angstrom": [[6.459, 6.232, -15.463], [0.918, 2.022, -15.459], [3.689, 10.35, -15.439], [0.74, 5.98, -15.373], [3.502, 1.83, -15.397], [6.276, 10.144, -15.386], [3.127, 6.834, -15.314], [5.884, 2.674, -15.321], [8.652, 10.993, -15.304], [7.892, 3.964, -15.274], [5.093, 8.151, -15.256], [2.302, 12.293, -15.261], [2.45, 4.141, -15.226], [8.016, 8.317, -15.204], [4.719, 4.726, -15.226], [1.964, 8.86, -15.183], [5.216, 12.454, -15.214], [7.467, 0.555, -15.199], [7.472, 6.687, -13.532], [1.884, 2.545, -13.54], [6.426, 4.566, -13.578], [2.857, 5.556, -13.499], [3.667, 8.713, -13.452], [4.666, 10.842, -13.511], [8.376, 9.751, -13.464], [0.834, 0.398, -13.48], [5.564, 1.43, -13.49], [4.979, 6.578, -13.489], [7.752, 2.444, -13.498], [2.212, 10.754, -13.471], [1.338, 7.277, -13.349], [6.815, 11.442, -13.345], [4.053, 3.182, -13.389], [0.741, 4.699, -13.224], [3.456, 0.542, -13.298], [6.293, 8.848, -13.276], [7.399, 0.694, -11.93], [1.969, 8.966, -11.929], [4.851, 4.813, -11.929], [7.554, 3.845, -11.71], [2.047, 12.185, -11.671], [4.959, 7.961, -11.661], [1.246, 6.098, -11.015], [3.669, 1.992, -11.162], [6.575, 10.283, -10.981], [2.111, 10.384, -9.649], [6.769, 2.119, -9.677], [5.766, 6.199, -9.71], [4.512, 10.351, -8.789], [4.327, 2.104, -8.659], [8.059, 10.426, -8.679], [0.737, 2.094, -8.578], [8.198, 6.219, -8.725], [3.459, 6.236, -8.634], [0.093, 0.101, -7.265], [8.355, 4.08, -7.284], [8.194, 8.327, -7.316], [4.282, 12.377, -7.336], [4.08, 4.262, -7.278], [4.052, 8.296, -7.324], [6.313, 0.018, -5.924], [6.222, 4.163, -5.974], [6.138, 8.282, -5.941], [2.195, 12.425, -5.941], [2.067, 4.156, -5.867], [1.981, 8.342, -5.946], [6.231, 10.385, -4.323], [6.231, 2.077, -4.323], [6.231, 6.231, -4.323], [2.077, 10.385, -4.323], [2.077, 2.077, -4.323], [2.077, 6.231, -4.323], [0.0, 10.385, -2.726], [8.308, 2.077, -2.726], [8.308, 6.231, -2.726], [4.154, 10.385, -2.726], [4.154, 2.077, -2.726], [4.154, 6.231, -2.726], [0.0, 0.0, -1.363], [8.308, 4.154, -1.363], [8.308, 8.308, -1.363], [4.154, 12.462, -1.363], [4.154, 4.154, -1.363], [4.154, 8.308, -1.363], [6.231, 0.0, 0.0], [6.231, 4.154, 0.0], [6.231, 8.308, 0.0], [2.077, 12.462, 0.0], [2.077, 4.154, 0.0], [2.077, 8.308, 0.0], [6.231, 10.385, 1.597], [6.231, 2.077, 1.597], [6.231, 6.231, 1.597], [2.077, 10.385, 1.597], [2.077, 2.077, 1.597], [2.077, 6.231, 1.597], [0.0, 10.385, 3.195], [8.308, 2.077, 3.195], [8.308, 6.231, 3.195], [4.154, 10.385, 3.195], [4.154, 2.077, 3.195], [4.154, 6.231, 3.195], [0.0, 0.0, 4.557], [8.308, 4.154, 4.557], [8.308, 8.308, 4.557], [4.154, 12.462, 4.557], [4.154, 4.154, 4.557], [4.154, 8.308, 4.557], [6.223, -0.044, 5.871], [6.236, 4.175, 5.857], [6.22, 8.332, 5.862], [2.085, 12.45, 5.988], [2.084, 4.156, 5.998], [2.084, 8.291, 5.996], [6.266, 2.069, 7.354], [6.256, 6.263, 7.404], [6.159, 10.365, 7.487], [2.076, 2.064, 7.642], [2.033, 10.37, 7.634], [2.084, 6.225, 7.67], [4.344, 2.051, 9.075], [8.163, 10.325, 9.125], [8.16, 2.067, 9.113], [8.174, 6.258, 9.155], [4.335, 6.249, 9.153], [4.197, 10.394, 9.276], [7.728, 12.383, 10.468], [4.785, 4.114, 10.481], [7.723, 4.22, 10.537], [7.841, 8.289, 10.585], [4.781, 0.045, 10.62], [4.793, 8.351, 10.641], [2.05, 0.649, 10.92], [2.027, 3.753, 10.919], [6.348, 3.85, 12.456], [6.35, 0.001, 12.495], [6.249, 8.623, 12.512], [7.56, 10.474, 12.582], [1.899, 6.509, 12.589], [0.923, 12.085, 12.63], [4.5, 10.499, 12.627], [3.724, 7.951, 12.608], [1.727, 2.192, 12.624], [3.479, 4.218, 12.632], [4.727, 2.243, 12.64], [7.322, 6.363, 12.659], [0.736, 4.543, 12.664], [7.719, 1.832, 12.669], [2.229, 10.039, 12.668], [0.608, 8.42, 12.687], [3.501, 0.358, 12.686], [5.019, 5.922, 12.694], [4.899, 12.314, 14.397], [7.308, 4.897, 14.416], [6.088, 1.956, 14.43], [3.297, 6.12, 14.433], [7.55, 8.221, 14.432], [4.543, 9.093, 14.437], [6.316, 10.554, 14.438], [2.059, 4.086, 14.453], [1.795, 0.751, 14.488], [0.554, 10.27, 14.483], [2.869, 11.164, 14.5], [0.731, 6.447, 14.502], [3.498, 2.307, 14.502], [5.616, 7.043, 14.506], [0.119, 2.847, 14.53], [2.274, 8.477, 14.529], [7.829, 0.181, 14.547], [5.06, 4.34, 14.553], [3.291, 4.262, 16.303], [6.057, 0.108, 16.287], [0.509, 8.402, 16.293], [4.994, 5.804, 16.314], [7.783, 1.627, 16.328], [2.242, 9.927, 16.314], [1.749, 2.247, 16.317], [4.52, 10.56, 16.277], [7.269, 6.397, 16.28], [2.042, 6.664, 16.295], [4.814, 2.512, 16.291], [7.569, 10.82, 16.292], [0.735, 4.627, 16.296], [3.521, 0.47, 16.272], [6.273, 8.785, 16.293], [3.97, 7.883, 16.294], [6.755, 3.709, 16.292], [1.213, 12.014, 16.312], [0.088, 2.852, 18.132], [2.864, 11.15, 18.12], [5.624, 7.01, 18.125], [2.301, 8.462, 18.118], [5.079, 4.314, 18.115], [7.849, 0.153, 18.121], [2.012, 4.069, 18.125], [4.777, 12.388, 18.119], [7.55, 8.224, 18.123], [3.321, 6.098, 18.12], [6.094, 1.942, 18.117], [0.55, 10.246, 18.118], [0.74, 6.472, 18.115], [3.522, 2.317, 18.116], [6.278, 10.633, 18.115], [7.348, 4.938, 18.113], [1.825, 0.778, 18.123], [4.575, 9.099, 18.116], [3.303, 4.254, 19.943], [6.07, 0.098, 19.941], [0.532, 8.408, 19.945], [5.015, 5.783, 19.939], [7.784, 1.624, 19.942], [2.246, 9.933, 19.939], [1.742, 2.254, 19.945], [4.51, 10.562, 19.947], [7.28, 6.409, 19.943], [2.034, 6.661, 19.937], [4.808, 2.507, 19.938], [7.574, 10.812, 19.937], [0.726, 4.63, 19.942], [3.496, 0.473, 19.943], [6.264, 8.785, 19.942], [3.963, 7.879, 19.943], [6.735, 3.721, 19.94], [1.198, 12.026, 19.943], [0.075, 2.846, 21.767], [2.845, 11.151, 21.767], [5.614, 7.004, 21.764], [2.313, 8.478, 21.781], [5.085, 4.323, 21.773], [7.849, 0.164, 21.776], [2.01, 4.063, 21.761], [4.785, 12.366, 21.762], [7.553, 8.218, 21.765], [3.332, 6.098, 21.75], [6.099, 1.94, 21.752], [0.559, 10.253, 21.754], [0.747, 6.47, 21.754], [3.512, 2.315, 21.75], [6.282, 10.62, 21.754], [7.353, 4.934, 21.766], [1.808, 0.779, 21.768], [4.577, 9.088, 21.775], [3.312, 4.254, 23.569], [6.072, 0.093, 23.583], [0.54, 8.414, 23.581], [5.001, 5.803, 23.613], [7.766, 1.64, 23.612], [2.232, 9.958, 23.621], [1.726, 2.227, 23.579], [4.498, 10.535, 23.59], [7.269, 6.386, 23.573], [2.063, 6.69, 23.538], [4.823, 2.529, 23.531], [7.589, 10.834, 23.541], [0.747, 4.606, 23.576], [3.51, 0.44, 23.563], [6.285, 8.756, 23.575], [3.977, 7.914, 23.643], [6.742, 3.758, 23.626], [1.198, 12.07, 23.632]]}, "structure_relaxed_in_r2scan": {"lattice_angstrom": [[8.308, 0.0, 0.0], [0.0, 12.462, 0.0], [2.536, 0.248, 40.928]], "species": ["Co", "Co", "Co", "Co", "Co", "Co", "Co", "Co", "Co", "Si", "Si", "Si", "Co", "Co", "Si", "Si", "Co", "Si", "Si", "Si", "Co", "Si", "Co", "Si", "Si", "Co", "Si", "Co", "Co", "Co", "Co", "Co", "Co", "Co", "Co", "Co", "As", "As", "As", "As", "As", "As", "In", "In", "In", "In", "In", "In", "As", "As", "As", "As", "As", "As", "Ga", "Ga", "Ga", "Ga", "Ga", "Ga", "As", "As", "As", "As", "As", "As", "In", "In", "In", "In", "In", "In", "As", "As", "As", "As", "As", "As", "Ga", "Ga", "Ga", "Ga", "Ga", "Ga", "As", "As", "As", "As", "As", "As", "In", "In", "In", "In", "In", "In", "As", "As", "As", "As", "As", "As", "Ga", "Ga", "Ga", "Ga", "Ga", "Ga", "As", "As", "As", "As", "As", "As", "In", "In", "In", "In", "In", "In", "As", "As", "As", "As", "As", "As", "Ga", "Ga", "Ga", "Ga", "Ga", "As", "As", "As", "Co", "Co", "Co", "Si", "Si", "Co", "Co", "Co", "Co", "Co", "Si", "Co", "Co", "Si", "Si", "Co", "Co", "Si", "Si", "Si", "Co", "Co", "Si", "Si", "Co", "Si", "Si", "Co", "Co", "Co", "Co", "Co", "Co", "Co", "Co", "Co", "Co", "Co", "Co", "Si", "Si", "Si", "Co", "Co", "Co", "Si", "Si", "Si", "Co", "Co", "Co", "Co", "Co", "Co", "Co", "Co", "Co", "Co", "Co", "Co", "Si", "Si", "Si", "Co", "Co", "Co", "Co", "Co", "Co", "Si", "Si", "Si", "Co", "Co", "Co", "Si", "Si", "Si", "Co", "Co", "Co", "Si", "Si", "Si", "Co", "Co", "Co", "Co", "Co", "Co", "Co", "Co", "Co", "Co", "Co", "Co", "Si", "Si", "Si", "Co", "Co", "Co", "Co", "Co", "Co", "Si", "Si", "Si", "Co", "Co", "Co", "Si", "Si", "Si", "Co", "Co", "Co", "Si", "Si", "Si", "Co", "Co", "Co", "Co", "Co", "Co"], "cartesian_positions_angstrom": [[6.428, 6.228, -15.498], [0.89, 2.001, -15.514], [3.64, 10.382, -15.466], [0.748, 5.958, -15.4], [3.529, 1.814, -15.419], [6.289, 10.122, -15.406], [3.156, 6.786, -15.283], [5.92, 2.637, -15.305], [8.688, 10.944, -15.26], [7.93, 3.924, -15.296], [5.098, 8.117, -15.281], [2.296, 12.288, -15.291], [2.453, 4.099, -15.275], [8.025, 8.265, -15.251], [4.721, 4.678, -15.238], [1.971, 8.798, -15.222], [5.224, 12.414, -15.252], [7.467, 0.484, -15.218], [7.48, 6.638, -13.573], [1.912, 2.5, -13.609], [6.431, 4.496, -13.632], [2.903, 5.451, -13.486], [3.646, 8.713, -13.479], [4.711, 10.82, -13.558], [8.398, 9.63, -13.446], [0.807, 0.368, -13.479], [5.543, 1.374, -13.486], [5.006, 6.568, -13.451], [7.802, 2.395, -13.474], [2.25, 10.739, -13.411], [1.376, 7.189, -13.361], [6.871, 11.335, -13.347], [4.058, 3.138, -13.376], [0.757, 4.629, -13.267], [3.463, 0.459, -13.356], [6.302, 8.752, -13.338], [7.311, 0.632, -11.938], [1.911, 8.892, -11.914], [4.884, 4.765, -11.931], [7.572, 3.868, -11.686], [2.044, 12.288, -11.584], [4.961, 8.002, -11.633], [1.282, 6.02, -11.011], [3.573, 1.99, -11.156], [6.525, 10.252, -10.971], [2.104, 10.378, -9.713], [6.785, 2.08, -9.714], [5.777, 6.178, -9.756], [4.497, 10.352, -8.8], [4.356, 2.114, -8.672], [8.066, 10.428, -8.684], [0.736, 2.086, -8.579], [8.197, 6.217, -8.735], [3.479, 6.222, -8.648], [0.093, 0.094, -7.268], [8.339, 4.069, -7.292], [8.196, 8.33, -7.324], [4.278, 12.389, -7.352], [4.082, 4.251, -7.28], [4.053, 8.295, -7.342], [6.306, 0.017, -5.922], [6.215, 4.164, -5.96], [6.137, 8.282, -5.939], [2.195, 12.428, -5.937], [2.059, 4.157, -5.869], [1.983, 8.341, -5.945], [6.231, 10.385, -4.323], [6.231, 2.077, -4.323], [6.231, 6.231, -4.323], [2.077, 10.385, -4.323], [2.077, 2.077, -4.323], [2.077, 6.231, -4.323], [0.0, 10.385, -2.726], [8.308, 2.077, -2.726], [8.308, 6.231, -2.726], [4.154, 10.385, -2.726], [4.154, 2.077, -2.726], [4.154, 6.231, -2.726], [0.0, 0.0, -1.363], [8.308, 4.154, -1.363], [8.308, 8.308, -1.363], [4.154, 12.462, -1.363], [4.154, 4.154, -1.363], [4.154, 8.308, -1.363], [6.231, 0.0, 0.0], [6.231, 4.154, 0.0], [6.231, 8.308, 0.0], [2.077, 12.462, 0.0], [2.077, 4.154, 0.0], [2.077, 8.308, 0.0], [6.231, 10.385, 1.597], [6.231, 2.077, 1.597], [6.231, 6.231, 1.597], [2.077, 10.385, 1.597], [2.077, 2.077, 1.597], [2.077, 6.231, 1.597], [0.0, 10.385, 3.195], [8.308, 2.077, 3.195], [8.308, 6.231, 3.195], [4.154, 10.385, 3.195], [4.154, 2.077, 3.195], [4.154, 6.231, 3.195], [0.0, 0.0, 4.557], [8.308, 4.154, 4.557], [8.308, 8.308, 4.557], [4.154, 12.462, 4.557], [4.154, 4.154, 4.557], [4.154, 8.308, 4.557], [6.227, -0.042, 5.864], [6.238, 4.172, 5.848], [6.22, 8.329, 5.857], [2.084, 12.46, 5.986], [2.084, 4.157, 5.99], [2.082, 8.296, 5.989], [6.293, 2.07, 7.354], [6.232, 6.256, 7.404], [6.178, 10.364, 7.479], [2.096, 2.075, 7.644], [2.025, 10.375, 7.634], [2.077, 6.229, 7.667], [4.361, 2.052, 9.062], [8.164, 10.314, 9.136], [8.192, 2.079, 9.117], [8.167, 6.248, 9.133], [4.314, 6.215, 9.159], [4.202, 10.388, 9.232], [7.746, 12.396, 10.5], [4.818, 4.091, 10.526], [7.744, 4.21, 10.553], [7.807, 8.264, 10.579], [4.757, 0.044, 10.612], [4.797, 8.335, 10.637], [2.059, 0.612, 10.921], [2.067, 3.777, 10.945], [6.392, 3.86, 12.504], [6.311, 0.115, 12.492], [6.228, 8.606, 12.539], [7.445, 10.526, 12.654], [1.827, 6.578, 12.577], [0.922, 11.993, 12.638], [4.627, 10.551, 12.601], [3.662, 7.978, 12.602], [1.748, 2.159, 12.639], [3.574, 4.142, 12.657], [4.789, 2.189, 12.674], [7.363, 6.386, 12.621], [0.758, 4.546, 12.706], [7.757, 1.861, 12.685], [2.357, 10.048, 12.711], [0.644, 8.567, 12.646], [3.508, 0.303, 12.715], [5.024, 5.924, 12.717], [4.913, 12.416, 14.466], [7.297, 4.929, 14.469], [6.134, 2.007, 14.505], [3.285, 6.159, 14.44], [7.576, 8.318, 14.457], [4.494, 9.11, 14.474], [6.256, 10.594, 14.51], [2.11, 4.05, 14.472], [1.776, 0.75, 14.506], [0.553, 10.326, 14.54], [2.885, 11.195, 14.538], [0.673, 6.514, 14.498], [3.52, 2.271, 14.511], [5.603, 7.09, 14.503], [0.091, 2.918, 14.532], [2.224, 8.504, 14.575], [7.787, 0.188, 14.56], [5.038, 4.364, 14.595], [3.305, 4.27, 16.352], [6.076, 0.113, 16.368], [0.517, 8.42, 16.354], [4.967, 5.868, 16.364], [7.782, 1.675, 16.377], [2.217, 9.992, 16.38], [1.769, 2.265, 16.356], [4.53, 10.572, 16.363], [7.272, 6.414, 16.344], [2.008, 6.654, 16.337], [4.799, 2.505, 16.359], [7.556, 10.808, 16.367], [0.737, 4.631, 16.334], [3.511, 0.462, 16.352], [6.258, 8.776, 16.352], [3.933, 7.925, 16.347], [6.74, 3.749, 16.359], [1.182, 12.074, 16.369], [0.084, 2.859, 18.206], [2.848, 11.168, 18.21], [5.604, 7.025, 18.205], [2.269, 8.49, 18.205], [5.051, 4.342, 18.194], [7.815, 0.178, 18.21], [2.013, 4.112, 18.198], [4.784, 12.412, 18.211], [7.546, 8.26, 18.204], [3.308, 6.141, 18.195], [6.088, 1.981, 18.208], [0.544, 10.292, 18.209], [0.727, 6.506, 18.19], [3.506, 2.354, 18.2], [6.272, 10.656, 18.21], [7.355, 4.944, 18.193], [1.816, 0.793, 18.203], [4.57, 9.1, 18.201], [3.298, 4.28, 20.043], [6.072, 0.118, 20.054], [0.52, 8.432, 20.053], [4.994, 5.829, 20.039], [7.772, 1.668, 20.045], [2.227, 9.97, 20.045], [1.752, 2.278, 20.05], [4.518, 10.587, 20.051], [7.285, 6.433, 20.044], [2.007, 6.671, 20.042], [4.785, 2.523, 20.044], [7.555, 10.817, 20.055], [0.714, 4.64, 20.046], [3.485, 0.484, 20.052], [6.246, 8.788, 20.054], [3.947, 7.916, 20.051], [6.731, 3.758, 20.043], [1.19, 12.062, 20.046], [0.07, 2.849, 21.909], [2.838, 11.144, 21.905], [5.604, 7.003, 21.905], [2.285, 8.509, 21.908], [5.061, 4.355, 21.891], [7.826, 0.2, 21.905], [2.016, 4.118, 21.884], [4.785, 12.421, 21.889], [7.549, 8.273, 21.897], [3.322, 6.147, 21.887], [6.098, 1.991, 21.881], [0.553, 10.302, 21.896], [0.727, 6.519, 21.882], [3.498, 2.356, 21.878], [6.262, 10.663, 21.888], [7.37, 4.937, 21.885], [1.826, 0.769, 21.884], [4.59, 9.088, 21.895], [3.306, 4.277, 23.726], [6.055, 0.131, 23.743], [0.525, 8.455, 23.746], [4.968, 5.841, 23.772], [7.724, 1.686, 23.772], [2.207, 9.997, 23.785], [1.734, 2.255, 23.69], [4.505, 10.566, 23.714], [7.274, 6.421, 23.7], [2.024, 6.728, 23.691], [4.802, 2.547, 23.682], [7.547, 10.86, 23.702], [0.737, 4.618, 23.727], [3.485, 0.438, 23.709], [6.266, 8.771, 23.739], [3.967, 7.95, 23.783], [6.731, 3.815, 23.77], [1.184, 12.103, 23.78]]}}, {"contact_face": "(001)", "contact_strains_percent": [1.9, -5.9], "area_angstrom2": 103.5, "formula": "As48Co127Ga23In24Si66", "electron_barrier_eV": 0.02, "hole_barrier_eV": 0.5, "interface_energy_J_per_m2": 1.42, "depth_of_the_deepest_atom_whose_bonding_differs_from_the_bulks_angstrom": 4.3, "k_mesh": [4, 2, 1], "largest_force_eV_per_angstrom": 0.058, "relaxation_settled": true, "thickest_mixed_layer_angstrom": 0.0, "contact_atoms": 193, "contact_atoms_over_3.6_angstrom_from_the_semiconductors": 148, "structure_from_the_learned_potential": {"lattice_angstrom": [[4.154, 4.154, 0.0], [-12.462, 12.462, 0.0], [-4.449, 3.505, 42.322]], "species": ["Co", "Co", "Co", "Co", "Co", "Co", "Si", "Si", "Si", "Si", "Si", "Si", "Co", "Co", "Co", "Co", "Co", "Co", "Co", "Co", "Co", "Co", "Co", "Co", "Si", "Si", "Si", "Si", "Si", "Si", "Co", "Co", "Co", "Co", "Co", "Co", "Ga", "As", "As", "As", "As", "As", "As", "In", "In", "In", "In", "In", "In", "As", "As", "As", "As", "As", "As", "Ga", "Ga", "Ga", "Ga", "Ga", "Ga", "As", "As", "As", "As", "As", "As", "In", "In", "In", "In", "In", "In", "As", "As", "As", "As", "As", "As", "Ga", "Ga", "Ga", "Ga", "Ga", "Ga", "As", "As", "As", "As", "As", "As", "In", "In", "In", "In", "In", "In", "As", "As", "As", "As", "As", "As", "Ga", "Ga", "Ga", "Ga", "Ga", "Ga", "As", "As", "As", "As", "As", "As", "In", "In", "In", "In", "In", "In", "As", "As", "As", "As", "As", "As", "Ga", "Ga", "Ga", "Ga", "Co", "Si", "Si", "Si", "Si", "Co", "Co", "Si", "Si", "Co", "Co", "Co", "Co", "Co", "Co", "Co", "Co", "Co", "Co", "Si", "Si", "Si", "Si", "Si", "Si", "Co", "Co", "Co", "Co", "Co", "Co", "Co", "Co", "Co", "Co", "Co", "Co", "Si", "Si", "Si", "Si", "Si", "Si", "Co", "Co", "Co", "Co", "Co", "Co", "Co", "Co", "Co", "Co", "Co", "Co", "Si", "Si", "Si", "Si", "Si", "Si", "Co", "Co", "Co", "Co", "Co", "Co", "Co", "Co", "Co", "Co", "Co", "Co", "Si", "Si", "Si", "Si", "Si", "Si", "Co", "Co", "Co", "Co", "Co", "Co", "Co", "Co", "Co", "Co", "Co", "Co", "Si", "Si", "Si", "Si", "Si", "Si", "Co", "Co", "Co", "Co", "Co", "Co", "Co", "Co", "Co", "Co", "Co", "Co", "Si", "Si", "Si", "Si", "Si", "Si", "Co", "Co", "Co", "Co", "Co", "Co", "Co", "Co", "Co", "Co", "Co", "Co", "Si", "Si", "Si", "Si", "Si", "Si", "Co", "Co", "Co", "Co", "Co", "Co", "Co", "Co", "Co", "Co", "Co", "Co", "Si", "Si", "Si", "Si", "Si", "Si", "Co", "Co", "Co", "Co", "Co", "Co"], "cartesian_positions_angstrom": [[-11.065, 12.121, -15.754], [-4.799, 5.91, -15.747], [-4.134, 10.752, -15.748], [2.103, 4.527, -15.737], [-1.345, 5.222, -15.723], [-7.614, 11.435, -15.714], [-4.409, 8.446, -15.428], [-7.932, 9.124, -15.401], [1.802, 2.231, -15.357], [-7.222, 13.999, -15.329], [-0.942, 7.792, -15.337], [-1.651, 2.969, -15.331], [-6.338, 7.638, -14.617], [-0.108, 1.438, -14.594], [-2.846, 6.959, -14.588], [0.602, 6.272, -14.574], [-9.125, 13.163, -14.573], [-5.698, 12.474, -14.483], [-5.997, 10.026, -14.243], [-8.83, 15.639, -14.202], [0.279, 3.87, -14.147], [-2.444, 9.381, -14.156], [-3.245, 4.57, -14.133], [-9.534, 10.787, -14.105], [-11.102, 12.423, -13.558], [-4.054, 10.92, -13.504], [-4.734, 6.252, -13.502], [2.173, 4.856, -13.48], [-1.278, 5.442, -13.47], [-7.51, 11.496, -13.448], [-4.461, 8.437, -13.113], [-7.917, 9.0, -13.081], [-7.325, 13.831, -12.92], [1.813, 2.066, -12.893], [-1.643, 2.834, -12.917], [-0.998, 7.566, -12.908], [-9.21, 12.589, -11.993], [-8.719, 15.464, -11.925], [-5.605, 12.798, -11.834], [-2.62, 8.782, -11.889], [0.31, 3.47, -11.868], [-3.244, 4.113, -11.87], [-6.188, 8.606, -11.691], [1.994, 5.863, -10.612], [-1.969, 6.291, -10.608], [-10.399, 10.748, -10.188], [-6.157, 10.701, -10.12], [-10.562, 14.063, -10.125], [-6.23, 6.507, -10.066], [0.008, 6.167, -8.828], [-3.994, 6.303, -8.757], [-0.223, 1.933, -8.698], [-8.29, 10.439, -8.59], [-8.363, 14.507, -8.622], [-4.131, 10.468, -8.493], [-8.262, 8.38, -7.196], [-8.301, 12.477, -7.221], [-4.101, 4.14, -7.423], [-4.082, 8.3, -7.267], [-0.091, -0.051, -7.241], [-0.055, 4.12, -7.389], [-6.217, 12.479, -5.887], [-10.427, 12.465, -5.92], [-1.99, 8.309, -5.956], [-6.164, 8.314, -5.899], [1.985, 4.136, -5.93], [-2.083, 4.144, -5.967], [-6.231, 10.385, -4.323], [-10.385, 10.385, -4.323], [-2.077, 6.231, -4.323], [-6.231, 6.231, -4.323], [2.077, 2.077, -4.323], [-2.077, 2.077, -4.323], [-4.154, 10.385, -2.726], [-8.308, 10.385, -2.726], [0.0, 6.231, -2.726], [-4.154, 6.231, -2.726], [-8.308, 14.54, -2.726], [0.0, 2.077, -2.726], [-8.308, 8.308, -1.363], [-8.308, 12.462, -1.363], [-4.154, 4.154, -1.363], [-4.154, 8.308, -1.363], [0.0, 0.0, -1.363], [0.0, 4.154, -1.363], [-6.231, 12.462, 0.0], [-10.385, 12.462, 0.0], [-2.077, 8.308, 0.0], [-6.231, 8.308, 0.0], [2.077, 4.154, 0.0], [-2.077, 4.154, 0.0], [-6.231, 10.385, 1.597], [-10.385, 10.385, 1.597], [-2.077, 6.231, 1.597], [-6.231, 6.231, 1.597], [2.077, 2.077, 1.597], [-2.077, 2.077, 1.597], [-4.154, 10.385, 3.195], [-8.308, 10.385, 3.195], [0.0, 6.231, 3.195], [-4.154, 6.231, 3.195], [-8.308, 14.54, 3.195], [0.0, 2.077, 3.195], [-8.308, 8.308, 4.557], [-8.308, 12.462, 4.557], [-4.154, 4.154, 4.557], [-4.154, 8.308, 4.557], [0.0, 0.0, 4.557], [0.0, 4.154, 4.557], [-6.18, 12.405, 5.894], [-10.346, 12.336, 5.979], [-2.08, 8.3, 5.941], [-6.196, 8.285, 6.037], [2.014, 4.225, 5.916], [-2.111, 4.18, 5.887], [1.744, 2.068, 7.365], [1.939, 6.332, 7.532], [-2.069, 6.196, 7.542], [-5.953, 10.41, 7.595], [-6.114, 6.163, 7.622], [-10.126, 10.193, 7.651], [-8.394, 14.909, 8.482], [-0.04, 5.836, 9.248], [-0.254, 2.327, 9.248], [-4.176, 5.638, 9.347], [-3.918, 10.559, 9.365], [-7.683, 11.153, 9.468], [-5.233, 12.959, 10.001], [-12.136, 12.538, 10.056], [-2.405, 7.413, 10.047], [-8.892, 13.303, 10.182], [0.594, 4.083, 10.495], [-4.028, 9.119, 11.296], [-0.313, 8.462, 11.348], [-7.362, 9.799, 11.398], [2.316, 2.953, 11.456], [2.716, 5.334, 11.493], [-0.719, 6.105, 11.471], [-6.722, 14.763, 11.542], [-1.219, 3.6, 11.508], [-7.056, 12.328, 11.551], [-3.691, 11.647, 11.486], [-4.277, 6.706, 11.521], [-10.543, 12.867, 11.728], [-2.298, 8.06, 12.348], [-5.812, 8.668, 12.462], [-8.607, 14.174, 12.554], [-9.28, 9.411, 12.514], [0.45, 2.516, 12.577], [-3.026, 3.148, 12.533], [0.854, 5.024, 12.772], [-6.141, 6.445, 12.712], [-2.609, 5.809, 12.779], [-5.43, 11.303, 12.824], [-8.878, 11.919, 12.888], [0.081, 0.288, 12.929], [-3.866, 9.783, 13.517], [-7.318, 10.461, 13.592], [-4.547, 4.965, 13.554], [2.386, 3.537, 13.688], [-1.106, 4.293, 13.647], [-10.837, 11.175, 13.709], [-4.204, 7.364, 13.939], [-1.45, 1.82, 14.03], [-6.995, 12.882, 14.033], [-7.69, 8.043, 13.984], [-0.76, 6.685, 13.988], [-10.466, 13.584, 14.098], [-8.539, 14.382, 14.877], [-9.23, 9.54, 14.834], [0.456, 2.634, 14.87], [-2.302, 8.192, 14.734], [-3.005, 3.344, 14.825], [-5.764, 8.851, 14.779], [-8.918, 11.823, 15.18], [-5.458, 11.132, 15.127], [0.07, 0.059, 15.211], [-2.7, 5.634, 15.11], [0.767, 4.93, 15.127], [-6.148, 6.317, 15.072], [2.296, 2.896, 16.079], [-6.692, 14.647, 16.075], [-1.171, 3.604, 16.038], [-3.921, 9.13, 15.976], [-0.488, 8.46, 15.992], [-7.382, 9.81, 16.019], [-10.541, 12.785, 16.38], [-7.07, 12.098, 16.351], [2.593, 5.201, 16.352], [-4.322, 6.59, 16.3], [-0.861, 5.894, 16.314], [-3.611, 11.414, 16.313], [-8.627, 13.606, 17.168], [-5.155, 12.914, 17.141], [0.358, 1.844, 17.16], [-2.406, 7.397, 17.104], [1.045, 6.706, 17.126], [-5.855, 8.081, 17.108], [-8.973, 11.183, 17.582], [-5.508, 10.498, 17.545], [-8.288, 16.032, 17.598], [-2.754, 4.974, 17.534], [0.709, 4.275, 17.56], [-2.055, 9.818, 17.521], [2.254, 2.761, 18.384], [-6.734, 14.526, 18.388], [-1.208, 3.458, 18.353], [-3.961, 8.987, 18.316], [-0.511, 8.303, 18.324], [-7.418, 9.676, 18.348], [-10.511, 12.938, 18.686], [-7.038, 12.239, 18.669], [2.635, 5.326, 18.673], [-4.28, 6.706, 18.638], [-0.824, 6.018, 18.647], [-3.577, 11.548, 18.646], [-8.579, 14.254, 19.578], [-9.254, 9.404, 19.562], [0.411, 2.492, 19.57], [-2.346, 8.028, 19.533], [-3.049, 3.184, 19.547], [-5.792, 8.715, 19.54], [-8.878, 11.97, 19.874], [-5.409, 11.274, 19.862], [0.108, 0.208, 19.884], [-2.659, 5.744, 19.854], [0.796, 5.054, 19.869], [-6.11, 6.431, 19.852], [2.348, 3.538, 20.674], [-10.795, 11.155, 20.672], [-1.116, 4.231, 20.661], [-3.864, 9.764, 20.651], [-4.57, 4.92, 20.648], [-7.322, 10.458, 20.66], [-10.457, 13.579, 21.098], [-6.983, 12.885, 21.087], [-1.461, 1.807, 21.091], [-4.219, 7.342, 21.068], [-0.765, 6.652, 21.073], [-7.672, 8.035, 21.074], [-8.539, 14.394, 21.891], [-9.221, 9.55, 21.879], [0.454, 2.622, 21.89], [-2.31, 8.165, 21.861], [-3.009, 3.32, 21.871], [-5.76, 8.856, 21.867], [-8.916, 11.832, 22.19], [-5.446, 11.139, 22.186], [0.069, 0.06, 22.199], [-2.699, 5.602, 22.18], [0.766, 4.904, 22.191], [-6.147, 6.293, 22.183], [2.292, 2.889, 23.097], [-6.695, 14.668, 23.085], [-1.173, 3.588, 23.082], [-3.926, 9.128, 23.076], [-0.478, 8.438, 23.072], [-7.379, 9.822, 23.078], [-10.548, 12.797, 23.391], [-7.071, 12.106, 23.389], [2.6, 5.173, 23.41], [-4.315, 6.567, 23.394], [-0.863, 5.873, 23.381], [-3.608, 11.412, 23.394], [-8.627, 13.609, 24.18], [-5.154, 12.923, 24.172], [0.356, 1.843, 24.196], [-2.403, 7.384, 24.178], [1.047, 6.688, 24.171], [-5.854, 8.08, 24.184], [-8.964, 11.192, 24.606], [-5.5, 10.51, 24.612], [-8.299, 16.036, 24.618], [-2.757, 4.965, 24.605], [0.703, 4.27, 24.617], [-2.053, 9.816, 24.614], [2.245, 2.784, 25.436], [-6.729, 14.538, 25.4], [-1.209, 3.455, 25.402], [-3.963, 9.005, 25.408], [-0.513, 8.304, 25.398], [-7.408, 9.693, 25.403], [-10.517, 12.942, 25.704], [-7.016, 12.249, 25.711], [2.616, 5.321, 25.744], [-4.277, 6.708, 25.723], [-0.824, 5.999, 25.707], [-3.573, 11.558, 25.725]]}, "structure_relaxed_in_r2scan": {"lattice_angstrom": [[4.154, 4.154, 0.0], [-12.462, 12.462, 0.0], [-4.446, 3.515, 42.479]], "species": ["Co", "Co", "Co", "Co", "Co", "Co", "Si", "Si", "Si", "Si", "Si", "Si", "Co", "Co", "Co", "Co", "Co", "Co", "Co", "Co", "Co", "Co", "Co", "Co", "Si", "Si", "Si", "Si", "Si", "Si", "Co", "Co", "Co", "Co", "Co", "Co", "Ga", "As", "As", "As", "As", "As", "As", "In", "In", "In", "In", "In", "In", "As", "As", "As", "As", "As", "As", "Ga", "Ga", "Ga", "Ga", "Ga", "Ga", "As", "As", "As", "As", "As", "As", "In", "In", "In", "In", "In", "In", "As", "As", "As", "As", "As", "As", "Ga", "Ga", "Ga", "Ga", "Ga", "Ga", "As", "As", "As", "As", "As", "As", "In", "In", "In", "In", "In", "In", "As", "As", "As", "As", "As", "As", "Ga", "Ga", "Ga", "Ga", "Ga", "Ga", "As", "As", "As", "As", "As", "As", "In", "In", "In", "In", "In", "In", "As", "As", "As", "As", "As", "As", "Ga", "Ga", "Ga", "Ga", "Co", "Si", "Si", "Si", "Si", "Co", "Co", "Si", "Si", "Co", "Co", "Co", "Co", "Co", "Co", "Co", "Co", "Co", "Co", "Si", "Si", "Si", "Si", "Si", "Si", "Co", "Co", "Co", "Co", "Co", "Co", "Co", "Co", "Co", "Co", "Co", "Co", "Si", "Si", "Si", "Si", "Si", "Si", "Co", "Co", "Co", "Co", "Co", "Co", "Co", "Co", "Co", "Co", "Co", "Co", "Si", "Si", "Si", "Si", "Si", "Si", "Co", "Co", "Co", "Co", "Co", "Co", "Co", "Co", "Co", "Co", "Co", "Co", "Si", "Si", "Si", "Si", "Si", "Si", "Co", "Co", "Co", "Co", "Co", "Co", "Co", "Co", "Co", "Co", "Co", "Co", "Si", "Si", "Si", "Si", "Si", "Si", "Co", "Co", "Co", "Co", "Co", "Co", "Co", "Co", "Co", "Co", "Co", "Co", "Si", "Si", "Si", "Si", "Si", "Si", "Co", "Co", "Co", "Co", "Co", "Co", "Co", "Co", "Co", "Co", "Co", "Co", "Si", "Si", "Si", "Si", "Si", "Si", "Co", "Co", "Co", "Co", "Co", "Co", "Co", "Co", "Co", "Co", "Co", "Co", "Si", "Si", "Si", "Si", "Si", "Si", "Co", "Co", "Co", "Co", "Co", "Co"], "cartesian_positions_angstrom": [[-11.099, 12.095, -15.805], [-4.81, 5.888, -15.786], [-4.158, 10.737, -15.785], [2.086, 4.504, -15.786], [-1.356, 5.199, -15.773], [-7.645, 11.404, -15.752], [-4.434, 8.438, -15.428], [-7.969, 9.099, -15.407], [1.76, 2.218, -15.391], [-7.269, 13.957, -15.384], [-0.966, 7.768, -15.363], [-1.687, 2.954, -15.353], [-6.362, 7.592, -14.657], [-0.149, 1.397, -14.634], [-2.865, 6.917, -14.623], [0.576, 6.228, -14.602], [-9.174, 13.123, -14.625], [-5.734, 12.418, -14.527], [-6.032, 9.973, -14.248], [-8.836, 15.572, -14.233], [0.238, 3.816, -14.174], [-2.46, 9.325, -14.169], [-3.256, 4.514, -14.144], [-9.591, 10.721, -14.173], [-11.136, 12.441, -13.589], [-4.062, 10.888, -13.538], [-4.75, 6.235, -13.535], [2.149, 4.81, -13.513], [-1.301, 5.438, -13.507], [-7.577, 11.459, -13.468], [-4.473, 8.397, -13.11], [-7.968, 8.938, -13.078], [-7.356, 13.736, -12.978], [1.791, 2.074, -12.919], [-1.682, 2.776, -12.934], [-1.019, 7.539, -12.922], [-9.26, 12.608, -12.001], [-8.663, 15.387, -11.932], [-5.627, 12.864, -11.759], [-2.654, 8.738, -11.859], [0.268, 3.451, -11.875], [-3.262, 4.077, -11.861], [-6.208, 8.643, -11.705], [2.006, 5.838, -10.61], [-1.977, 6.253, -10.624], [-10.335, 10.795, -10.127], [-6.126, 10.735, -10.124], [-10.563, 14.13, -10.131], [-6.226, 6.51, -10.102], [0.009, 6.163, -8.832], [-3.995, 6.295, -8.763], [-0.222, 1.944, -8.669], [-8.236, 10.459, -8.55], [-8.348, 14.525, -8.61], [-4.107, 10.464, -8.492], [-8.246, 8.378, -7.192], [-8.287, 12.498, -7.199], [-4.107, 4.144, -7.424], [-4.081, 8.291, -7.274], [-0.082, -0.046, -7.224], [-0.051, 4.134, -7.374], [-6.199, 12.482, -5.881], [-10.419, 12.467, -5.908], [-1.993, 8.308, -5.953], [-6.155, 8.314, -5.894], [1.989, 4.14, -5.922], [-2.088, 4.146, -5.964], [-6.231, 10.385, -4.323], [-10.385, 10.385, -4.323], [-2.077, 6.231, -4.323], [-6.231, 6.231, -4.323], [2.077, 2.077, -4.323], [-2.077, 2.077, -4.323], [-4.154, 10.385, -2.726], [-8.308, 10.385, -2.726], [0.0, 6.231, -2.726], [-4.154, 6.231, -2.726], [-8.308, 14.54, -2.726], [0.0, 2.077, -2.726], [-8.308, 8.308, -1.363], [-8.308, 12.462, -1.363], [-4.154, 4.154, -1.363], [-4.154, 8.308, -1.363], [0.0, 0.0, -1.363], [0.0, 4.154, -1.363], [-6.231, 12.462, 0.0], [-10.385, 12.462, 0.0], [-2.077, 8.308, 0.0], [-6.231, 8.308, 0.0], [2.077, 4.154, 0.0], [-2.077, 4.154, 0.0], [-6.231, 10.385, 1.597], [-10.385, 10.385, 1.597], [-2.077, 6.231, 1.597], [-6.231, 6.231, 1.597], [2.077, 2.077, 1.597], [-2.077, 2.077, 1.597], [-4.154, 10.385, 3.195], [-8.308, 10.385, 3.195], [0.0, 6.231, 3.195], [-4.154, 6.231, 3.195], [-8.308, 14.54, 3.195], [0.0, 2.077, 3.195], [-8.308, 8.308, 4.557], [-8.308, 12.462, 4.557], [-4.154, 4.154, 4.557], [-4.154, 8.308, 4.557], [0.0, 0.0, 4.557], [0.0, 4.154, 4.557], [-6.182, 12.425, 5.891], [-10.337, 12.275, 5.937], [-2.073, 8.328, 5.933], [-6.196, 8.271, 6.015], [2.044, 4.312, 5.858], [-2.105, 4.186, 5.876], [1.936, 2.087, 7.156], [2.035, 6.363, 7.572], [-1.975, 6.214, 7.516], [-5.924, 10.395, 7.554], [-6.057, 6.182, 7.652], [-10.092, 10.162, 7.723], [-8.354, 14.928, 8.512], [0.035, 5.815, 9.229], [0.052, 2.354, 8.982], [-4.09, 5.583, 9.332], [-3.921, 10.493, 9.342], [-7.65, 11.173, 9.427], [-5.292, 12.893, 9.981], [-12.262, 12.641, 10.054], [-2.413, 7.427, 10.016], [-8.902, 13.298, 10.172], [0.565, 4.036, 10.47], [-4.069, 9.093, 11.273], [-0.328, 8.43, 11.325], [-7.368, 9.791, 11.346], [2.26, 2.901, 11.46], [2.568, 5.289, 11.576], [-0.736, 6.041, 11.476], [-6.753, 14.785, 11.512], [-1.247, 3.579, 11.5], [-7.113, 12.301, 11.572], [-3.695, 11.63, 11.458], [-4.311, 6.684, 11.503], [-10.579, 12.894, 11.714], [-2.319, 8.054, 12.324], [-5.846, 8.652, 12.441], [-8.623, 14.18, 12.551], [-9.299, 9.418, 12.459], [0.39, 2.48, 12.574], [-3.054, 3.117, 12.525], [0.764, 4.986, 12.833], [-6.168, 6.432, 12.718], [-2.636, 5.814, 12.775], [-5.448, 11.315, 12.814], [-8.926, 11.928, 12.897], [0.049, 0.248, 12.907], [-3.904, 9.768, 13.52], [-7.344, 10.453, 13.584], [-4.566, 4.941, 13.548], [2.347, 3.514, 13.702], [-1.167, 4.256, 13.686], [-10.866, 11.161, 13.713], [-4.23, 7.341, 13.929], [-1.493, 1.795, 14.053], [-7.014, 12.862, 14.03], [-7.729, 8.029, 13.967], [-0.801, 6.665, 13.979], [-10.504, 13.57, 14.099], [-8.572, 14.368, 14.89], [-9.256, 9.558, 14.81], [0.415, 2.629, 14.882], [-2.337, 8.194, 14.731], [-3.053, 3.323, 14.846], [-5.8, 8.848, 14.77], [-8.935, 11.835, 15.194], [-5.476, 11.13, 15.137], [0.044, 0.055, 15.226], [-2.731, 5.621, 15.128], [0.733, 4.919, 15.164], [-6.172, 6.314, 15.08], [2.259, 2.886, 16.086], [-6.72, 14.651, 16.08], [-1.212, 3.597, 16.059], [-3.958, 9.126, 15.968], [-0.531, 8.452, 15.993], [-7.416, 9.819, 16.013], [-10.567, 12.781, 16.408], [-7.089, 12.091, 16.38], [2.567, 5.176, 16.395], [-4.35, 6.583, 16.324], [-0.895, 5.891, 16.341], [-3.636, 11.406, 16.333], [-8.65, 13.61, 17.219], [-5.177, 12.924, 17.184], [0.329, 1.846, 17.215], [-2.439, 7.402, 17.156], [1.014, 6.704, 17.182], [-5.886, 8.092, 17.151], [-8.994, 11.19, 17.599], [-5.531, 10.506, 17.555], [-8.315, 16.036, 17.616], [-2.786, 4.975, 17.551], [0.676, 4.273, 17.589], [-2.084, 9.825, 17.528], [2.233, 2.75, 18.424], [-6.752, 14.521, 18.422], [-1.237, 3.449, 18.403], [-3.986, 8.981, 18.344], [-0.541, 8.296, 18.358], [-7.438, 9.671, 18.377], [-10.543, 12.935, 18.742], [-7.067, 12.24, 18.725], [2.599, 5.322, 18.734], [-4.318, 6.705, 18.692], [-0.864, 6.016, 18.706], [-3.608, 11.548, 18.7], [-8.594, 14.252, 19.625], [-9.27, 9.403, 19.604], [0.39, 2.487, 19.62], [-2.371, 8.03, 19.577], [-3.077, 3.184, 19.594], [-5.812, 8.716, 19.581], [-8.907, 11.972, 19.936], [-5.44, 11.277, 19.918], [0.077, 0.206, 19.944], [-2.696, 5.748, 19.913], [0.761, 5.059, 19.933], [-6.144, 6.437, 19.911], [2.318, 3.532, 20.758], [-10.821, 11.148, 20.754], [-1.148, 4.225, 20.743], [-3.894, 9.758, 20.73], [-4.603, 4.914, 20.729], [-7.349, 10.452, 20.739], [-10.483, 13.571, 21.148], [-7.007, 12.879, 21.139], [-1.491, 1.801, 21.145], [-4.249, 7.336, 21.119], [-0.799, 6.646, 21.127], [-7.699, 8.03, 21.123], [-8.567, 14.395, 21.968], [-9.249, 9.558, 21.953], [0.423, 2.623, 21.968], [-2.344, 8.174, 21.935], [-3.043, 3.324, 21.946], [-5.791, 8.866, 21.938], [-8.929, 11.837, 22.284], [-5.464, 11.147, 22.273], [0.052, 0.06, 22.288], [-2.72, 5.602, 22.267], [0.742, 4.904, 22.28], [-6.17, 6.301, 22.269], [2.261, 2.887, 23.176], [-6.726, 14.672, 23.168], [-1.206, 3.587, 23.162], [-3.959, 9.135, 23.153], [-0.514, 8.438, 23.149], [-7.407, 9.827, 23.157], [-10.565, 12.792, 23.487], [-7.09, 12.099, 23.499], [2.58, 5.166, 23.499], [-4.338, 6.557, 23.488], [-0.887, 5.865, 23.479], [-3.63, 11.408, 23.497], [-8.653, 13.611, 24.304], [-5.176, 12.931, 24.29], [0.333, 1.839, 24.317], [-2.432, 7.387, 24.288], [1.023, 6.685, 24.282], [-5.873, 8.085, 24.295], [-8.987, 11.2, 24.699], [-5.523, 10.519, 24.694], [-8.316, 16.042, 24.701], [-2.782, 4.967, 24.687], [0.678, 4.27, 24.695], [-2.075, 9.825, 24.694], [2.224, 2.769, 25.543], [-6.745, 14.523, 25.516], [-1.234, 3.434, 25.508], [-3.978, 9.0, 25.515], [-0.536, 8.294, 25.497], [-7.425, 9.683, 25.512], [-10.55, 12.93, 25.852], [-7.046, 12.242, 25.853], [2.585, 5.294, 25.876], [-4.312, 6.712, 25.85], [-0.861, 5.996, 25.833], [-3.598, 11.556, 25.855]]}}, {"contact_face": "(001)", "contact_strains_percent": [2.9, -6.7], "area_angstrom2": 103.5, "formula": "As48Co87Ga22In25Si48", "electron_barrier_eV": -0.03, "hole_barrier_eV": 0.55, "interface_energy_J_per_m2": 1.48, "rough_electron_barriers_at_the_semiconductors_upper_and_lower_faces_from_the_field_in_its_middle_eV": [0.04, -0.1], "depth_of_the_deepest_atom_whose_bonding_differs_from_the_bulks_angstrom": 4.3, "k_mesh": [4, 2, 1], "largest_force_eV_per_angstrom": 0.118, "relaxation_settled": true, "thickest_mixed_layer_angstrom": 0.0, "contact_atoms": 135, "contact_atoms_over_3.6_angstrom_from_the_semiconductors": 88, "structure_from_the_learned_potential": {"lattice_angstrom": [[4.154, 8.308, 0.0], [-8.308, 8.308, 0.0], [3.19, -3.125, 36.876]], "species": ["Co", "Co", "Co", "Co", "Co", "Co", "Si", "Si", "Si", "Si", "Si", "Si", "Co", "Co", "Co", "Co", "Co", "Co", "Co", "Co", "Co", "Co", "Co", "Si", "Si", "Co", "Si", "Si", "Si", "Si", "Co", "Co", "Co", "As", "As", "As", "As", "In", "As", "As", "In", "In", "In", "In", "In", "In", "As", "As", "As", "As", "As", "As", "Ga", "Ga", "Ga", "Ga", "Ga", "Ga", "As", "As", "As", "As", "As", "As", "In", "In", "In", "In", "In", "In", "As", "As", "As", "As", "As", "As", "Ga", "Ga", "Ga", "Ga", "Ga", "Ga", "As", "As", "As", "As", "As", "As", "In", "In", "In", "In", "In", "In", "As", "As", "As", "As", "As", "As", "Ga", "Ga", "Ga", "Ga", "Ga", "Ga", "As", "As", "As", "As", "As", "As", "In", "In", "In", "In", "In", "In", "Ga", "As", "As", "As", "As", "As", "Ga", "Ga", "As", "Ga", "Si", "Si", "Si", "Si", "Si", "Si", "Co", "Co", "Co", "Co", "Co", "Co", "Co", "Co", "Co", "Co", "Co", "Co", "Si", "Si", "Si", "Si", "Si", "Si", "Co", "Co", "Co", "Co", "Co", "Co", "Co", "Co", "Co", "Co", "Co", "Co", "Si", "Si", "Si", "Si", "Si", "Si", "Co", "Co", "Co", "Co", "Co", "Co", "Co", "Co", "Co", "Co", "Co", "Co", "Si", "Si", "Si", "Si", "Si", "Si", "Co", "Co", "Co", "Co", "Co", "Co", "Co", "Co", "Co", "Co", "Co", "Co", "Si", "Si", "Si", "Si", "Si", "Si", "Co", "Co", "Co", "Co", "Co", "Co", "Co", "Co", "Co", "Co", "Co", "Co", "Si", "Si", "Si", "Si", "Si", "Si", "Co", "Co", "Co", "Co", "Co", "Co"], "cartesian_positions_angstrom": [[-1.475, 13.93, -15.983], [3.385, 7.008, -15.974], [-2.141, 4.25, -15.962], [1.301, 2.858, -15.955], [-0.093, 8.433, -15.948], [-3.537, 9.782, -15.937], [1.191, 6.804, -15.184], [-2.229, 8.188, -15.169], [-3.685, 13.654, -15.175], [-5.714, 9.487, -15.138], [-0.126, 12.318, -15.132], [-0.841, 2.611, -15.134], [-3.214, 6.198, -14.92], [-1.184, 10.371, -14.848], [-4.694, 11.695, -14.836], [0.186, 4.808, -14.849], [2.282, 8.917, -14.821], [-6.709, 7.456, -14.668], [-2.155, 12.498, -13.979], [2.524, 5.474, -13.955], [1.318, 11.026, -13.856], [-0.825, 6.962, -13.829], [0.537, 1.221, -13.802], [-1.86, 4.908, -13.816], [-5.118, 6.092, -13.824], [-4.204, 8.185, -13.773], [3.685, 7.41, -13.782], [1.575, 3.348, -13.763], [-3.207, 10.361, -13.765], [0.205, 9.025, -13.742], [-0.56, 3.358, -12.865], [-5.352, 10.216, -12.854], [1.63, 7.518, -12.782], [0.532, 5.457, -12.51], [2.756, 9.536, -12.451], [-6.194, 8.174, -12.368], [-2.33, 7.992, -12.207], [-4.386, 12.595, -12.148], [-2.924, 3.956, -11.774], [-1.682, 12.536, -11.716], [-1.998, 10.141, -10.463], [-6.038, 10.524, -10.441], [2.012, 6.796, -10.357], [-2.263, 6.193, -10.266], [-2.126, 14.681, -10.223], [-2.024, 2.209, -9.946], [-4.262, 14.606, -8.717], [-0.05, 6.222, -8.748], [-4.055, 10.339, -8.714], [0.226, 2.114, -8.696], [-0.077, 10.284, -8.612], [-4.235, 6.265, -8.574], [-0.039, 12.436, -7.28], [-4.138, 8.347, -7.249], [-4.151, 12.44, -7.353], [0.032, 0.019, -7.286], [0.039, 4.191, -7.304], [-0.029, 8.229, -7.263], [-2.107, 12.466, -5.933], [-6.222, 8.314, -5.912], [2.103, 4.163, -5.943], [2.084, 8.309, -5.942], [-2.068, 4.146, -5.957], [-2.076, 8.3, -5.894], [-2.077, 10.385, -4.323], [-2.077, 14.54, -4.323], [-6.231, 10.385, -4.323], [2.077, 6.231, -4.323], [2.077, 10.385, -4.323], [-2.077, 6.231, -4.323], [0.0, 10.385, -2.726], [-4.154, 6.231, -2.726], [-4.154, 10.385, -2.726], [-4.154, 14.54, -2.726], [0.0, 2.077, -2.726], [0.0, 6.231, -2.726], [0.0, 12.462, -1.363], [-4.154, 8.308, -1.363], [-4.154, 12.462, -1.363], [0.0, 0.0, -1.363], [0.0, 4.154, -1.363], [0.0, 8.308, -1.363], [-2.077, 12.462, 0.0], [-6.231, 8.308, 0.0], [2.077, 4.154, 0.0], [2.077, 8.308, 0.0], [-2.077, 4.154, 0.0], [-2.077, 8.308, 0.0], [-2.077, 10.385, 1.597], [-2.077, 14.54, 1.597], [-6.231, 10.385, 1.597], [2.077, 6.231, 1.597], [2.077, 10.385, 1.597], [-2.077, 6.231, 1.597], [0.0, 10.385, 3.195], [-4.154, 6.231, 3.195], [-4.154, 10.385, 3.195], [-4.154, 14.54, 3.195], [0.0, 2.077, 3.195], [0.0, 6.231, 3.195], [0.0, 12.462, 4.557], [-4.154, 8.308, 4.557], [-4.154, 12.462, 4.557], [0.0, 0.0, 4.557], [0.0, 4.154, 4.557], [0.0, 8.308, 4.557], [-2.107, 12.373, 5.959], [-6.19, 8.293, 5.937], [2.109, 4.05, 5.997], [2.056, 8.346, 5.932], [-2.12, 4.178, 5.9], [-2.04, 8.265, 5.933], [-2.424, 14.497, 7.459], [2.136, 6.219, 7.448], [1.523, 10.444, 7.498], [-5.849, 10.265, 7.688], [-1.545, 10.29, 7.586], [-2.176, 6.17, 7.598], [-4.313, 15.25, 9.258], [-4.732, 5.441, 9.286], [-3.499, 9.651, 9.31], [0.359, 8.104, 9.355], [0.562, 1.448, 9.478], [-1.109, 3.281, 9.391], [0.08, 11.412, 9.968], [-2.099, 7.292, 9.993], [-3.623, 12.645, 10.055], [1.454, 5.872, 10.063], [-4.52, 6.628, 11.302], [1.125, 9.273, 11.311], [-2.439, 10.666, 11.324], [-5.851, 11.996, 11.341], [-7.9, 7.982, 11.432], [-1.016, 5.07, 11.349], [-1.584, 12.773, 11.365], [-4.811, 14.224, 11.487], [-3.499, 8.644, 11.465], [-0.093, 7.179, 11.519], [-2.134, 3.073, 11.497], [-6.945, 10.058, 11.601], [-0.415, 10.663, 12.289], [-2.491, 6.478, 12.337], [1.011, 5.092, 12.348], [-3.857, 12.089, 12.395], [-5.934, 7.91, 12.46], [-1.115, 0.957, 12.485], [-4.922, 9.896, 12.704], [1.971, 7.107, 12.72], [-3.581, 4.325, 12.7], [-1.506, 8.482, 12.712], [-0.112, 2.947, 12.747], [-2.831, 14.085, 12.746], [-4.815, 5.969, 13.467], [0.662, 8.747, 13.485], [-2.768, 10.143, 13.497], [-1.398, 4.58, 13.528], [-4.161, 15.672, 13.569], [-6.217, 11.516, 13.549], [-1.722, 12.221, 13.889], [-3.787, 8.052, 13.903], [-0.346, 6.655, 13.908], [-5.19, 13.602, 13.925], [-2.446, 2.515, 13.923], [-7.272, 9.447, 13.966], [3.012, 9.184, 14.781], [0.947, 5.019, 14.73], [-2.516, 6.402, 14.722], [-0.453, 10.56, 14.693], [-5.969, 7.795, 14.76], [-3.896, 11.954, 14.749], [1.96, 7.188, 15.025], [-0.11, 3.035, 15.043], [-3.57, 4.415, 15.017], [-1.481, 8.564, 15.016], [-2.86, 14.114, 15.038], [-4.937, 9.95, 15.025], [-7.952, 7.936, 15.948], [-5.873, 12.093, 15.927], [-1.032, 5.166, 15.924], [1.022, 9.317, 15.912], [-4.49, 6.543, 15.91], [-2.413, 10.7, 15.903], [-4.849, 14.254, 16.19], [-6.917, 10.101, 16.205], [-2.088, 3.169, 16.194], [-0.009, 7.322, 16.198], [-1.384, 12.86, 16.189], [-3.455, 8.705, 16.188], [-0.794, 1.524, 17.024], [1.289, 5.676, 17.009], [-2.179, 7.052, 17.009], [-0.105, 11.209, 16.994], [-5.625, 8.442, 17.013], [-3.552, 12.603, 17.005], [2.326, 7.752, 17.434], [0.253, 3.601, 17.435], [-3.212, 4.973, 17.433], [-1.139, 9.132, 17.428], [-2.512, 14.678, 17.442], [-4.595, 10.525, 17.427], [-7.96, 8.014, 18.272], [-5.883, 12.175, 18.252], [-1.05, 5.242, 18.258], [1.035, 9.399, 18.242], [-4.496, 6.624, 18.25], [-2.423, 10.793, 18.229], [-4.835, 14.172, 18.524], [-6.914, 10.004, 18.522], [-2.078, 3.086, 18.526], [-0.001, 7.236, 18.522], [-1.365, 12.785, 18.521], [-3.459, 8.621, 18.512], [3.004, 9.253, 19.428], [0.93, 5.109, 19.41], [-2.533, 6.49, 19.427], [-0.451, 10.651, 19.396], [-5.97, 7.873, 19.425], [-3.898, 12.046, 19.401], [1.983, 7.107, 19.703], [-0.094, 2.953, 19.672], [-3.552, 4.325, 19.746], [-1.486, 8.481, 19.699], [-2.848, 14.032, 19.706], [-4.935, 9.878, 19.683], [-4.136, 15.671, 20.543], [-6.208, 11.528, 20.512], [-1.408, 4.598, 20.551], [0.662, 8.747, 20.518], [-4.83, 5.961, 20.56], [-2.777, 10.126, 20.497]]}, "structure_relaxed_in_r2scan": {"lattice_angstrom": [[4.154, 8.308, 0.0], [-8.308, 8.308, 0.0], [3.193, -3.106, 36.94]], "species": ["Co", "Co", "Co", "Co", "Co", "Co", "Si", "Si", "Si", "Si", "Si", "Si", "Co", "Co", "Co", "Co", "Co", "Co", "Co", "Co", "Co", "Co", "Co", "Si", "Si", "Co", "Si", "Si", "Si", "Si", "Co", "Co", "Co", "As", "As", "As", "As", "In", "As", "As", "In", "In", "In", "In", "In", "In", "As", "As", "As", "As", "As", "As", "Ga", "Ga", "Ga", "Ga", "Ga", "Ga", "As", "As", "As", "As", "As", "As", "In", "In", "In", "In", "In", "In", "As", "As", "As", "As", "As", "As", "Ga", "Ga", "Ga", "Ga", "Ga", "Ga", "As", "As", "As", "As", "As", "As", "In", "In", "In", "In", "In", "In", "As", "As", "As", "As", "As", "As", "Ga", "Ga", "Ga", "Ga", "Ga", "Ga", "As", "As", "As", "As", "As", "As", "In", "In", "In", "In", "In", "In", "Ga", "As", "As", "As", "As", "As", "Ga", "Ga", "As", "Ga", "Si", "Si", "Si", "Si", "Si", "Si", "Co", "Co", "Co", "Co", "Co", "Co", "Co", "Co", "Co", "Co", "Co", "Co", "Si", "Si", "Si", "Si", "Si", "Si", "Co", "Co", "Co", "Co", "Co", "Co", "Co", "Co", "Co", "Co", "Co", "Co", "Si", "Si", "Si", "Si", "Si", "Si", "Co", "Co", "Co", "Co", "Co", "Co", "Co", "Co", "Co", "Co", "Co", "Co", "Si", "Si", "Si", "Si", "Si", "Si", "Co", "Co", "Co", "Co", "Co", "Co", "Co", "Co", "Co", "Co", "Co", "Co", "Si", "Si", "Si", "Si", "Si", "Si", "Co", "Co", "Co", "Co", "Co", "Co", "Co", "Co", "Co", "Co", "Co", "Co", "Si", "Si", "Si", "Si", "Si", "Si", "Co", "Co", "Co", "Co", "Co", "Co"], "cartesian_positions_angstrom": [[-1.462, 13.929, -16.018], [3.363, 7.002, -16.03], [-2.144, 4.246, -16.002], [1.292, 2.841, -16.003], [-0.098, 8.43, -15.992], [-3.56, 9.774, -15.977], [1.168, 6.787, -15.192], [-2.231, 8.189, -15.169], [-3.728, 13.641, -15.209], [-5.754, 9.446, -15.118], [-0.141, 12.308, -15.119], [-0.864, 2.596, -15.119], [-3.182, 6.191, -14.91], [-1.207, 10.367, -14.82], [-4.721, 11.673, -14.842], [0.164, 4.782, -14.824], [2.269, 8.898, -14.817], [-6.71, 7.384, -14.576], [-2.19, 12.55, -13.982], [2.521, 5.459, -13.977], [1.298, 11.018, -13.851], [-0.825, 6.961, -13.816], [0.541, 1.22, -13.804], [-1.862, 4.893, -13.794], [-5.051, 6.076, -13.793], [-4.159, 8.185, -13.751], [3.66, 7.402, -13.788], [1.559, 3.331, -13.762], [-3.22, 10.374, -13.77], [0.197, 9.013, -13.754], [-0.6, 3.314, -12.851], [-5.34, 10.202, -12.856], [1.617, 7.503, -12.794], [0.556, 5.424, -12.461], [2.752, 9.479, -12.416], [-6.161, 8.157, -12.349], [-2.29, 8.021, -12.198], [-4.392, 12.584, -12.155], [-2.865, 3.962, -11.752], [-1.724, 12.585, -11.682], [-1.992, 10.167, -10.47], [-6.028, 10.586, -10.436], [1.988, 6.812, -10.338], [-2.24, 6.194, -10.279], [-2.11, 14.727, -10.214], [-1.998, 2.203, -9.943], [-4.25, 14.61, -8.715], [-0.06, 6.228, -8.718], [-4.037, 10.34, -8.7], [0.239, 2.113, -8.671], [-0.065, 10.297, -8.614], [-4.22, 6.27, -8.569], [-0.039, 12.438, -7.282], [-4.134, 8.348, -7.244], [-4.138, 12.447, -7.36], [0.028, 0.019, -7.282], [0.047, 4.186, -7.298], [-0.028, 8.236, -7.256], [-2.102, 12.468, -5.926], [-6.222, 8.313, -5.909], [2.115, 4.163, -5.939], [2.083, 8.313, -5.934], [-2.07, 4.148, -5.955], [-2.076, 8.304, -5.885], [-2.077, 10.385, -4.323], [-2.077, 14.54, -4.323], [-6.231, 10.385, -4.323], [2.077, 6.231, -4.323], [2.077, 10.385, -4.323], [-2.077, 6.231, -4.323], [0.0, 10.385, -2.726], [-4.154, 6.231, -2.726], [-4.154, 10.385, -2.726], [-4.154, 14.54, -2.726], [0.0, 2.077, -2.726], [0.0, 6.231, -2.726], [0.0, 12.462, -1.363], [-4.154, 8.308, -1.363], [-4.154, 12.462, -1.363], [0.0, 0.0, -1.363], [0.0, 4.154, -1.363], [0.0, 8.308, -1.363], [-2.077, 12.462, 0.0], [-6.231, 8.308, 0.0], [2.077, 4.154, 0.0], [2.077, 8.308, 0.0], [-2.077, 4.154, 0.0], [-2.077, 8.308, 0.0], [-2.077, 10.385, 1.597], [-2.077, 14.54, 1.597], [-6.231, 10.385, 1.597], [2.077, 6.231, 1.597], [2.077, 10.385, 1.597], [-2.077, 6.231, 1.597], [0.0, 10.385, 3.195], [-4.154, 6.231, 3.195], [-4.154, 10.385, 3.195], [-4.154, 14.54, 3.195], [0.0, 2.077, 3.195], [0.0, 6.231, 3.195], [0.0, 12.462, 4.557], [-4.154, 8.308, 4.557], [-4.154, 12.462, 4.557], [0.0, 0.0, 4.557], [0.0, 4.154, 4.557], [0.0, 8.308, 4.557], [-2.113, 12.37, 5.943], [-6.191, 8.298, 5.919], [2.107, 4.017, 5.98], [2.06, 8.347, 5.937], [-2.112, 4.174, 5.89], [-2.046, 8.261, 5.914], [-2.442, 14.499, 7.435], [2.12, 6.185, 7.424], [1.489, 10.449, 7.499], [-5.829, 10.235, 7.704], [-1.544, 10.293, 7.583], [-2.146, 6.169, 7.616], [-4.296, 15.248, 9.254], [-4.787, 5.453, 9.269], [-3.491, 9.588, 9.279], [0.354, 8.125, 9.348], [0.536, 1.447, 9.451], [-1.125, 3.328, 9.377], [0.101, 11.465, 9.987], [-2.085, 7.304, 9.987], [-3.703, 12.608, 10.027], [1.498, 5.914, 10.05], [-4.549, 6.613, 11.285], [1.151, 9.275, 11.293], [-2.446, 10.651, 11.293], [-5.829, 11.979, 11.297], [-7.875, 8.009, 11.424], [-1.013, 5.068, 11.331], [-1.604, 12.777, 11.337], [-4.785, 14.289, 11.461], [-3.52, 8.638, 11.457], [-0.096, 7.197, 11.489], [-2.135, 3.094, 11.491], [-6.971, 10.075, 11.594], [-0.416, 10.648, 12.25], [-2.497, 6.464, 12.292], [1.026, 5.071, 12.266], [-3.853, 12.103, 12.363], [-5.917, 7.916, 12.445], [-1.1, 0.959, 12.463], [-4.934, 9.916, 12.666], [1.963, 7.104, 12.704], [-3.616, 4.324, 12.684], [-1.535, 8.477, 12.704], [-0.132, 2.958, 12.739], [-2.827, 14.101, 12.718], [-4.818, 5.98, 13.496], [0.659, 8.757, 13.488], [-2.777, 10.155, 13.512], [-1.417, 4.6, 13.55], [-4.15, 15.687, 13.594], [-6.221, 11.533, 13.559], [-1.73, 12.23, 13.831], [-3.777, 8.057, 13.876], [-0.335, 6.659, 13.863], [-5.185, 13.619, 13.872], [-2.453, 2.528, 13.888], [-7.27, 9.457, 13.946], [3.003, 9.197, 14.772], [0.945, 5.027, 14.705], [-2.52, 6.409, 14.714], [-0.466, 10.571, 14.676], [-5.983, 7.795, 14.752], [-3.913, 11.955, 14.727], [1.977, 7.185, 15.028], [-0.095, 3.032, 15.048], [-3.556, 4.41, 15.033], [-1.458, 8.556, 15.025], [-2.853, 14.098, 15.046], [-4.928, 9.938, 15.022], [-7.958, 7.952, 15.943], [-5.883, 12.106, 15.911], [-1.029, 5.18, 15.906], [1.012, 9.334, 15.89], [-4.49, 6.559, 15.895], [-2.422, 10.715, 15.888], [-4.836, 14.256, 16.204], [-6.901, 10.102, 16.219], [-2.07, 3.174, 16.21], [0.012, 7.324, 16.22], [-1.37, 12.864, 16.207], [-3.437, 8.707, 16.2], [-0.795, 1.526, 17.071], [1.293, 5.674, 17.056], [-2.171, 7.052, 17.059], [-0.103, 11.21, 17.035], [-5.619, 8.441, 17.06], [-3.553, 12.603, 17.044], [2.327, 7.754, 17.424], [0.252, 3.6, 17.428], [-3.209, 4.975, 17.423], [-1.138, 9.132, 17.42], [-2.511, 14.679, 17.428], [-4.593, 10.523, 17.412], [-7.946, 8.011, 18.298], [-5.871, 12.174, 18.269], [-1.031, 5.248, 18.275], [1.052, 9.404, 18.26], [-4.478, 6.626, 18.268], [-2.406, 10.8, 18.245], [-4.85, 14.186, 18.568], [-6.92, 10.015, 18.567], [-2.085, 3.11, 18.576], [-0.004, 7.255, 18.581], [-1.37, 12.806, 18.569], [-3.469, 8.631, 18.558], [3.022, 9.248, 19.462], [0.944, 5.099, 19.44], [-2.515, 6.474, 19.461], [-0.431, 10.652, 19.41], [-5.957, 7.855, 19.458], [-3.892, 12.038, 19.417], [1.967, 7.113, 19.765], [-0.105, 2.96, 19.722], [-3.566, 4.328, 19.808], [-1.503, 8.49, 19.741], [-2.872, 14.036, 19.753], [-4.954, 9.871, 19.739], [-4.133, 15.688, 20.62], [-6.194, 11.537, 20.593], [-1.411, 4.61, 20.652], [0.654, 8.762, 20.595], [-4.829, 5.96, 20.66], [-2.792, 10.136, 20.56]]}}], "notes_on_the_results": {"notes": ["at electron barriers under 0.17 eV the Fermi level is inside r²SCAN's own conduction band, whose electrons may hold the barrier up", "the search could add or remove atoms at the chemical potentials given, as if from a reservoir, and the interface energy includes what that gained; had the two crystals been their only source, with pure elements left over or the alloy's proportions shifted, the same cells would give 1.64 J/m², or less if those elements reacted in turn", "along (001) this ordered alloy is a stack of pure planes, and the search tried only three of each face's four endings, so which parent compound's layer meets the contact, and a surplus of up to a plane, may come from that limit or from only a slight preference", "the calculated gap is 0.2 to 0.4 eV narrower than the measured one", "the learned potential has no spin; in r²SCAN the moments were started parallel, and some may have turned over; no other start was tried, though another order may lie lower, and the real crystal may be antiferromagnetic or nonmagnetic"]}, "run_times": ["structure search with the learned potential PET-MAD, 4 runs (220 to 288 atoms): 1,375 to 2,438 s each on 16 vCPUs (AMD EPYC).", "r²SCAN relaxation in our DFT code, 3 runs (230 to 288 atoms): 1,003 to 2,472 s each on 60 vCPUs (AMD EPYC).", "r²SCAN single point in our DFT code (260 atoms): 7,148 s on 60 vCPUs (AMD EPYC).", "r²SCAN single point in our DFT code, 2 runs (230 to 288 atoms): 571 to 910 s each on 60 vCPUs (AMD EPYC).", "r²SCAN relaxation of the bulk contact, strained and unstrained, in our DFT code, 3 runs (12 atoms): 408 to 448 s each on 4 vCPUs (Intel Xeon)."]}